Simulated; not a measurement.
{"formula": "Sc5SbTe4", "space_group": "Immm", "property": "optical response and colour of a metal", "method": {"name": "r²SCAN+rVV10", "program": "dft", "known_error": "In our tests on 21 metals, its reflectance near 633 nm missed the measured one by 4 percentage points in the median, but by 19 to 28 in copper, TiN and AuAl₂, and in an earlier test by 38 in VN."}, "notes": ["The spectrum is that of independent particles, without local fields or spin–orbit coupling. The free electrons' damping isn't calculated, but taken as 0.1 eV. The transitions between bands are smeared by 0.1 eV, and their lifetimes, which would smooth peaks and dips, are left out.", "A reflectance is a flat surface's at normal incidence, and the colour is that of its mirror reflection in daylight. They and ε are means over polarisations. The film is free-standing and has that mean ε, and the sunlight is AM1.5G. The sphere is far smaller than the wavelength, and a value for a range is a mean over photon energy. The dip is the lowest clear local minimum from 390 to 750 nm, and its place is only rough.", "The lowest plasmon is taken as the first energy at which ε₁ rises through zero with an ε₂ under 2, or under 5 if that zero is sharp. The strongest peak of energy loss can lie far higher. Over 8 eV ε₁ often grazes zero, so the plasmon can be many eV wide, and another zero could have counted. Its energy hasn't been tested against measurement."], "values": {"unscreened_plasma_energy_of_free_electrons_eV": 4.57, "least_unscreened_plasma_energy_over_polarisations_eV": 4.44, "polarisation_of_plasmon_and_onset": "none, as they are those of the mean ε", "lowest_plasmon_eV": 16.92, "interband_onset_eV": null, "reflectance_percent": {"450 nm": 29, "550 nm": 25, "633 nm": 25, "650 nm": 25}, "permittivity_at_633_nm": {"ε1": 3.3, "ε2": 5.3}, "dip_in_reflectance": {"wavelength_nm": 720, "reflectance_percent": 23}, "interband_ε2": {"0.5 eV": 8.5, "0.75 eV": 4.2, "1 eV": 3.6, "1.25 eV": 4.2, "1.5 eV": 3.8, "2 eV": 5.1, "3 eV": 7.1, "5 eV": 8.3}, "colour_CIELAB": {"L*": 57, "a*": 1, "b*": -5, "C*": 5}, "sunlight_absorbed_by_an_opaque_piece_percent": 56, "daylight_through_a_10_nm_film_percent": 58, "width_of_hyperbolic_range_eV": 0.0, "absorption_of_a_small_sphere_in_water_um2_per_um3": {"400 to 700 nm": 15, "700 to 1350 nm": 19}, "mean_interband_ε2_from_800_to_2500_nm": 4.4}, "structure": {"cell": {"a": 4.138, "b": 5.853, "c": 20.777}, "sites": [["Sc", "2a", 0, 0, 0], ["Sc", "4i", 0, 0, 0.2014], ["Sc", "4i", 0, 0, 0.4038], ["Sb", "2d", 0.5, 0, 0.5], ["Te", "4j", 0.5, 0, 0.1009], ["Te", "4j", 0.5, 0, 0.3013]], "relaxed_in": "r²SCAN+rVV10", "starting_structure": "a calculated one from the Alexandria database"}, "ground_state": {"method": "r²SCAN+rVV10", "program": "dft", "energy_above_hull_meV_per_atom": 57, "magnetic_order": "none"}, "notes_on_the_results": {"notes": ["The free electrons' plasma energy is 4.57 eV (4.4 along a, 4.8 along b and 4.5 along c). The mean ε₁ first rises through zero at 1.58 eV, but with an ε₂ of 4.3 that is too damped to count as a plasmon. With such a loss a zero counts only if its width is under a fifth of its energy, and this one's width is 0.57 eV. The lowest zero that is sharp, or has little loss, is the plasmon at 16.92 eV.", "Up to 8 eV, the mean ε₂ of the transitions between bands has local peaks of 10 at 4.2 eV and 9.0 at 6.8 eV. It is already over 1 at 0.3 eV, the lowest energy that is looked at, so no onset is given. A clear window, in which it stays under 1 just above the plasmon, is looked for only where the plasmon lies under 5 eV.", "Between 0.5 and 5 eV, a small sphere of it in water absorbs with its most prominent peak at 1.42 eV, where its cross-section for each volume is 31 μm² per μm³ and ε is −2.4 + 4.4i for the polarisation that absorbs most. By 5 eV that cross-section has risen further, to 47. The sphere's plasmon needs ε₁ near −3.5 and a small ε₂."]}, "run_times": {"this_property": ["r²SCAN+rVV10 single point with independent-particle optics (10 atoms, 288 k-points, 95 empty bands): 22 min on 16 vCPUs (AMD EPYC)."]}}